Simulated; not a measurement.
{"formula": "Sr4AgZn2", "space_group": "I4/mmm", "property": "relaxed structure and formation energy", "method": {"name": "r²SCAN", "program": "dft", "known_error": "On alloys and other crystals with few anions or none in our tests, it missed measured formation enthalpies by 0.05 eV per atom and volumes by 1.5% on average. Its competing phases and elements may have used any of our builds. Put on one zero, their energies agreed within 0.13 meV per atom in nine of ten, but about one magnetic run in fifty ended in another state."}, "notes": ["A learned potential took the relaxation's first steps, and DFT finished it. No distortion of lower symmetry was looked for, except any that an order of spins or orbitals brings, so the crystal may be unstable against one.", "The hull is built from a list of measured and predicted phases of these elements, in the same method. Most of those were relaxed by a learned potential and then loosely by DFT, which in a few left the potential's cell as it was.", "In our tests the cohesive energies of 22 transition metals missed by 0.4 eV per atom on average, and a compound carries its elements' errors in proportion.", "The states at the Fermi level are averaged over about 0.1 eV.", "The formation energy is relative to fcc Sr (ferromagnetic in r²SCAN, unlike the real metal; the moments lower that metal by about 8 meV per Sr atom), fcc Ag and hcp Zn.", "Our list of phases has no other structure of this formula, so none was compared."], "caution": "Some of these results are doubtful; see the notes after them.", "values": {"formation_energy_eV_per_atom": -0.125, "energy_above_hull_meV_per_atom": 74, "cohesive_energy_eV_per_atom": 1.98, "band_gap_eV": 0.0, "states_at_fermi_level_per_eV_per_atom": 0.64, "unenhanced_sommerfeld_coefficient_mJ_per_K2_per_mol_of_atoms": 1.51, "density_g_per_cm3": 4.12, "volume_Å3_per_atom": 33.92, "magnetic_order": "antiferromagnetic", "kind_of_order_is_decided_in_this_method": true, "net_moment_μB_per_formula_unit": 0.0, "dimensions_of_bonding": 3, "is_polar": false, "nearest_neighbours_Å": {"Sr–Ag": 3.38, "Sr–Zn": 3.38}, "neighbours": {"Sr": "2 Ag at 3.38 Å, 4 Zn at 3.38 Å and 6 Sr (2 at 3.86 and 4 at 3.92 Å)", "Ag": "8 Sr at 3.38 Å [cube]", "Zn": "8 Sr at 3.38 Å"}, "shortest_distances_of_other_pairs_Å": {"Zn–Zn": 3.86, "Ag–Zn": 3.92}, "lowest_mixture_of_other_formulas": [{"formula": "SrZn", "space_group": "Pnma", "share_of_atoms": 0.571, "formation_energy_eV_per_atom": -0.201, "structure_is_from": "the Materials Project"}, {"formula": "Sr5Ag2", "space_group": "C2/c", "share_of_atoms": 0.25, "formation_energy_eV_per_atom": -0.168, "structure_is_from": "Alexandria"}, {"formula": "Sr3Ag2", "space_group": "R-3", "share_of_atoms": 0.179, "formation_energy_eV_per_atom": -0.236, "structure_is_from": "the Materials Project"}], "energy_above_that_mixture_meV_per_atom": 74}, "structure": {"cell": {"a": 7.838, "c": 7.73}, "sites": [["Sr", "8f", 0.25, 0.25, 0.25], ["Ag", "2a", 0, 0, 0], ["Zn", "4c", 0, 0.5, 0]], "relaxed_in": "r²SCAN", "before_relaxation": {"source": "a calculated one from the Alexandria database", "space_group": "I4/mmm", "cell": {"a": 7.851, "c": 7.824}, "sites": [["Sr", "8f", 0.25, 0.25, 0.25], ["Ag", "2a", 0, 0, 0], ["Zn", "4c", 0, 0.5, 0]]}}, "notes_on_the_results": {"notes": ["Only some starts reach its moments, and DFT often gives such a metal moments that the real one lacks, so this one's may not be real."]}, "run_times": {"relaxation_and_ground_state": ["The learned potential PET-MAD, first guess at the structure, which DFT may not use (7 atoms): 12 s on 4 vCPUs (AMD EPYC).", "r²SCAN single point, 9 runs: from 10 s (7 atoms, 192 k-points, light settings) to 49 s (14 atoms, 96 k-points, spin-polarised, light settings) on 4 vCPUs (AMD EPYC), summing to 4.0 min.", "r²SCAN single point, 2 runs (14 atoms, spin-polarised): 21 s (96 k-points, light settings) and 25 s (256 k-points) on 16 vCPUs (AMD EPYC).", "r²SCAN relaxation (7 atoms, 192 k-points, spin-polarised, 4 steps): 14 s on 16 vCPUs (AMD EPYC).", "r²SCAN single point with band energies (14 atoms, 256 k-points, bands at 58 k-points, spin-polarised): 47 s on 16 vCPUs (AMD EPYC).", "Together these used 45 vCPU-minutes."]}}